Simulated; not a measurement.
{"formula": "Mg6AgGa2", "space_group": "C2/m", "property": "optical response and colour of a metal", "method": {"name": "r²SCAN", "program": "dft", "known_error": "In our tests on 21 metals, its reflectance near 633 nm missed the measured one by 4 percentage points in the median, but by 19 to 28 in copper, TiN and AuAl₂, and in an earlier test by 38 in VN."}, "notes": ["The spectrum is that of independent particles, without local fields or spin–orbit coupling. The free electrons' damping isn't calculated, but taken as 0.1 eV. The transitions between bands are smeared by 0.1 eV, and their lifetimes, which would smooth peaks and dips, are left out.", "A reflectance is a flat surface's at normal incidence, and the colour is that of its mirror reflection in daylight. They and ε are means over polarisations. The film is free-standing and has that mean ε, and the sunlight is AM1.5G. The sphere is far smaller than the wavelength, and a value for a range is a mean over photon energy. The dip is the lowest clear local minimum from 390 to 750 nm, and its place is only rough.", "The lowest plasmon is taken as the first energy at which ε₁ rises through zero with an ε₂ under 2, or under 5 if that zero is sharp. The strongest peak of energy loss can lie far higher. Over 8 eV ε₁ often grazes zero, so the plasmon can be many eV wide, and another zero could have counted. Its energy hasn't been tested against measurement."], "values": {"unscreened_plasma_energy_of_free_electrons_eV": 6.44, "least_unscreened_plasma_energy_over_polarisations_eV": 6.37, "polarisation_of_plasmon_and_onset": "none, as they are those of the mean ε", "lowest_plasmon_eV": 11.85, "interband_onset_eV": null, "reflectance_percent": {"450 nm": 84, "550 nm": 82, "633 nm": 80, "650 nm": 80}, "permittivity_at_633_nm": {"ε1": -28, "ε2": 24}, "dip_in_reflectance": {"wavelength_nm": 630, "reflectance_percent": 80}, "interband_ε2": {"0.5 eV": 126, "0.75 eV": 95, "1 eV": 86, "1.25 eV": 54, "1.5 eV": 34, "2 eV": 23, "3 eV": 6.5, "5 eV": 1.2}, "plasmonic_quality_−ε1/ε2_at_633_nm": 1.2, "colour_CIELAB": {"L*": 93, "a*": -1, "b*": -1, "C*": 2}, "sunlight_absorbed_by_an_opaque_piece_percent": 17, "daylight_through_a_10_nm_film_percent": 15, "width_of_hyperbolic_range_eV": 0.0, "absorption_of_a_small_sphere_in_water_um2_per_um3": {"400 to 700 nm": 6.6, "700 to 1350 nm": 1.7}, "mean_interband_ε2_from_800_to_2500_nm": 76}, "structure": {"cell": {"a": 8.265, "b": 4.811, "c": 8.859, "beta": 89.82}, "sites": [["Mg", "4i", 0.0008, 0, 0.6845], ["Mg", "4i", 0.3332, 0, 0.4474], ["Mg", "4i", 0.3329, 0, 0.0988], ["Ag", "2a", 0, 0, 0], ["Ga", "4i", 0.335, 0, 0.7679]], "relaxed_in": "r²SCAN", "starting_structure": "a calculated one from the Alexandria database"}, "ground_state": {"method": "r²SCAN", "program": "dft", "energy_above_hull_meV_per_atom": 79, "magnetic_order": "none"}, "notes_on_the_results": {"notes": ["The free electrons' plasma energy is 6.44 eV (6.5 nearly perpendicular to the ab plane, 6.4 at 6° from a and 6.4 along b). With the transitions between bands, the lowest plasmon lies at 11.85 eV, where the mean ε₁ rises through zero and ε₂, with the free electrons' part, is 0.24.", "The mean ε₂ of the transitions between bands is already over 1 at 0.3 eV, the lowest energy that is looked at, so no onset is given. A clear window, in which it stays under 1 just above the plasmon, is looked for only where the plasmon lies under 5 eV.", "At 633 nm, depending on the polarisation, the reflectance runs from 78 to 82%, a contrast of 4 points.", "The absorption of a small sphere of it in water has no strong, clear peak between 0.5 and 5 eV, but rises to 175 μm² per μm³ by 5 eV. The sphere's plasmon needs ε₁ near −3.5 and a small ε₂.", "The remaining notes are on the crystal's structure and ground state.", "The crystal's structure is within 0.1 Å of space group P-3m1."]}, "run_times": {"this_property": ["r²SCAN single point with independent-particle optics (9 atoms, 384 k-points, 192-point k-mesh for the optics, 107 bands, k·p interpolation between the k-points): 32 s on 16 vCPUs (Intel Xeon)."]}}